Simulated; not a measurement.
{"formula": "V2Pd8Pt", "space_group": "C2/m", "property": "orbital make-up of the electronic states", "method": {"name": "r²SCAN, with Löwdin's projections of the states", "program": "our DFT code", "known_error": "In our tests on 61 crystals, our DFT code and VASP agreed within 0.05 eV on a centre and 1 point on a share nine times in ten, but another choice of orbitals often changes a share by 10 to 60% of itself, and typically moves a centre by 0.1 eV, or by 0.3 for an early metal's d and 0.7 for a metal's p."}, "notes": ["Our DFT code projects the states on free atoms' orbitals, made orthogonal by Löwdin's method, and our own script averages over energy, so counts and shares are approximate.", "A shell's centre is the mean energy of the middle 80% of its filled states, over all its element's atoms, and its marks are the means around their 10% and 90% points. Its count includes its share of the bonds, so a formally empty shell has one too.", "Energies are from the Fermi level, and states are counted down to −12 eV, or −17 for V 3d. A shell may have gaps between its marks, so its centre is a mean and needn't be a level. Weight in a distant band can pull a mark far out, and the centre too.", "Densities of states are of both spins, and are converged to about 5%, except beside narrow peaks and in dips. Those at the Fermi level are averaged over about 0.1 eV, so beside a steep edge they take in its tail.", "The rest of the states lies in shells that aren't named, such as most elements' outer s, or in no orbital, as between the atoms. Most metals' empty p shells aren't projected on, so their neighbours' counts and shares take in part of that weight.", "These states are calculated without spin–orbit coupling, which would split Pt 5d.", "The remaining notes are on the crystal's structure and ground state.", "r²SCAN can give a metal moments that are too large, or that the real one lacks, and can choose the wrong order."], "values": {"filled_shells": {"V 3d": {"electrons_per_atom": 3.7, "centre_eV": -2.13, "lower_mark_eV": -4.7, "upper_mark_eV": -0.3}, "Pd 4d": {"electrons_per_atom": 9.3, "centre_eV": -3.09, "lower_mark_eV": -5.1, "upper_mark_eV": -1.0}, "Pt 5d": {"electrons_per_atom": 9.0, "centre_eV": -2.87, "lower_mark_eV": -5.2, "upper_mark_eV": -0.7}}, "states_at_the_fermi_level_per_eV_per_atom": 0.77, "mean_states_per_eV_per_atom_in_ranges_from_the_fermi_level": {"−1.5 to 0 eV": 1.2, "−0.3 to 0 eV": 0.81, "0 to 0.3 eV": 0.85, "0 to 1.5 eV": 0.78}, "shares_at_the_fermi_level_percent": {"Pd 4d": 45, "V 3d": 31, "Pt 5d": 10, "the rest": 14}, "states_at_the_fermi_level_per_eV_per_atom_of_its_element": {"V 3d": 1.33, "Pd 4d": 0.48, "Pt 5d": 0.85}}, "structure": {"cell": {"a": 13.9, "b": 3.918, "c": 6.168, "beta": 105.99}, "sites": [["V", "4i", 0.2753, 0, 0.3565], ["Pd", "4i", 0.0981, 0, 0.4584], ["Pd", "4i", 0.1821, 0, 0.9129], ["Pd", "4i", 0.356, 0, 0.7985], ["Pd", "4i", 0.452, 0, 0.2711], ["Pt", "2a", 0, 0, 0]], "relaxed_in": "r²SCAN", "starting_structure": "a calculated one from the Alexandria database"}, "ground_state": {"method": "r²SCAN", "program": "our DFT code", "energy_above_hull_meV_per_atom": 54, "magnetic_order": "ferromagnetic"}, "notes_on_the_results": {"notes": ["Within 1.5 eV of the Fermi level the density of states, per eV and atom and averaged over about 0.1 eV, is highest (1.47) at the lower end of that range. Within 1.5 eV of the Fermi level it is lowest (0.56) at the upper end of that range."]}, "run_times": {"this_property": ["Our DFT code, r²SCAN single point with density of states (11 atoms, 600 k-points, 3,564-point k-mesh for the density of states, spin-polarised): 6.6 min on 16 vCPUs (Intel Xeon)."]}}